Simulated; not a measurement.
{"formula": "Ca5Rh2Au2", "space_group": "Cmce", "property": "orbital make-up of the electronic states", "method": {"name": "r²SCAN, with Löwdin's projections of the states", "program": "our DFT code", "known_error": "In our tests on 61 crystals, our DFT code and VASP agreed within 0.05 eV on a centre and 1 point on a share nine times in ten, but another choice of orbitals often changes a share by 10 to 60% of itself, and typically moves a centre by 0.1 eV, or by 0.3 for an early metal's d and 0.7 for a metal's p."}, "notes": ["Our DFT code projects the states on free atoms' orbitals, made orthogonal by Löwdin's method, and our own script averages over energy, so counts and shares are approximate.", "A shell's centre is the mean energy of the middle 80% of its filled states, over all its element's atoms, and its marks are the means around their 10% and 90% points. Its count includes its share of the bonds, so a formally empty shell has one too.", "Energies are from the Fermi level, and states are counted down to −12 eV. A shell may have gaps between its marks, so its centre is a mean and needn't be a level. Weight in a distant band can pull a mark far out, and the centre too.", "Densities of states are of both spins, and are converged to about 5%, except beside narrow peaks and in dips. Those at the Fermi level are averaged over about 0.1 eV, so beside a steep edge they take in its tail.", "The rest of the states lies in shells that aren't named, such as most elements' outer s, or in no orbital, as between the atoms. Most metals' empty p shells aren't projected on, so their neighbours' counts and shares take in part of that weight.", "The empty d shell of Ca is projected on for the shares, and not for the counts.", "The d shell of Ca is wide enough to take in part of the neighbours' states, so its weight at the Fermi level can be too high.", "These states are calculated without spin–orbit coupling, which would split Au 5d."], "values": {"filled_shells": {"Rh 4d": {"electrons_per_atom": 9.0, "centre_eV": -1.68, "lower_mark_eV": -2.6, "upper_mark_eV": -0.8}, "Au 5d": {"electrons_per_atom": 9.9, "centre_eV": -4.75, "lower_mark_eV": -5.0, "upper_mark_eV": -4.4}}, "states_at_the_fermi_level_per_eV_per_atom": 0.42, "mean_states_per_eV_per_atom_in_ranges_from_the_fermi_level": {"−1.5 to 0 eV": 0.82, "−0.3 to 0 eV": 0.38, "0 to 0.3 eV": 0.5, "0 to 1.5 eV": 0.54}, "shares_at_the_fermi_level_percent": {"Ca 3d": 35, "Rh 4d": 29, "Au 5d": 1, "the rest": 35}, "states_at_the_fermi_level_per_eV_per_atom_of_its_element": {"Ca 3d": 0.26, "Rh 4d": 0.55, "Au 5d": 0.012}}, "structure": {"cell": {"a": 15.305, "b": 7.634, "c": 7.611}, "sites": [["Ca", "4a", 0, 0, 0], ["Ca", "16g", 0.1309, 0.1721, 0.3314], ["Rh", "8f", 0, 0.1211, 0.6197], ["Au", "8d", 0.2066, 0, 0]], "relaxed_in": "r²SCAN", "starting_structure": "a calculated one from the Alexandria database"}, "ground_state": {"method": "r²SCAN", "program": "our DFT code", "energy_above_hull_meV_per_atom": 52, "magnetic_order": "none"}, "notes_on_the_results": {"notes": ["Within 1.5 eV of the Fermi level the density of states, per eV and atom and averaged over about 0.1 eV, is highest (1.71) at the lower end of that range. Within 1.5 eV of the Fermi level it is lowest (0.32) at −0.10 eV."]}, "run_times": {"this_property": ["Our DFT code, r²SCAN single point with density of states, 2 runs (18 atoms, 5×5×5 k-mesh, 900-point k-mesh for the density of states): 44 to 84 s each on 16 vCPUs.", "Of these, the runs added for the analysis of the shells (methods run: r²SCAN) used 22 vCPU-minutes.", "Of these, the runs added for the analysis of the Fermi level (methods run: r²SCAN) used 12 vCPU-minutes.", "A calculation may also rest on runs that weren't added for it."]}}